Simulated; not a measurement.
{"formula": "Ti2NbBi", "space_group": "P4/mmm", "property": "electric field gradients and quadrupole couplings", "method": {"name": "r²SCAN", "program": "dft", "known_error": "In our tests on 74 crystals, 83 quadrupole couplings of various elements lay typically 10% from the measured ones, and within 25% four times in five, though small ones can be far off."}, "notes": ["The gradients are for atoms at rest. Vzz is the tensor's principal value of largest size. A coupling is the size of eQVzz/h, for the isotope's tabulated quadrupole moment Q (Stone, IAEA, INDC(NDS)-0833, 2021, and for Bi arXiv:2503.19488). The gradients are calculated with harder PAW data than usual, which can change the gradients at elements other than Bi by about a tenth.", "Spin–orbit coupling is left out, which can move the gradients at and beside Bi. In our tests it moved some heavy elements' by next to nothing, and Bi's in Bi₂Se₃ by over half."], "caution": "Some of these results are doubtful; see the notes after them.", "values": {"sites": {"Ti": {"Vzz_1e21_V_per_m2": -2.21, "asymmetry": 0.0, "isotope": "49Ti", "quadrupole_coupling_size_MHz": 13.2, "highest_NQR_line_MHz": 2.82}, "Nb": {"Vzz_1e21_V_per_m2": 13.1, "asymmetry": 0.0, "isotope": "93Nb", "quadrupole_coupling_size_MHz": 101, "highest_NQR_line_MHz": 16.9}, "Bi": {"Vzz_1e21_V_per_m2": -5.31, "asymmetry": 0.0, "Vzz_axis": "along c (towards a neighbouring Nb)", "isotope": "209Bi", "quadrupole_coupling_size_MHz": 54.2, "highest_NQR_line_MHz": 9.03}}}, "structure": {"cell": {"a": 3.524, "c": 6.101}, "sites": [["Ti", "2g", 0, 0, 0.2335], ["Nb", "1c", 0.5, 0.5, 0], ["Bi", "1d", 0.5, 0.5, 0.5]], "relaxed_in": "r²SCAN", "starting_structure": "a calculated one from the Open Quantum Materials Database"}, "ground_state": {"method": "r²SCAN", "program": "dft", "energy_above_hull_meV_per_atom": 19, "magnetic_order": "none"}, "notes_on_the_results": {"notes": ["By Löwdin's projections, Bi's p orbital along the axis of Vzz holds 1.25 electrons, and the two across it 1.24 each on average. These counts move charge from anions to cations, so they compare only between sites with like neighbours, and to about 0.03 electron. In our tests an imbalance of under 0.2 electron followed the gradient poorly.", "At Ti and Nb, a coarser mesh of k-points may change the gradient by up to a quarter, or by 0.04 × 10²¹ V/m² where it is small."]}, "run_times": {"this_property": ["r²SCAN single point with electric field gradients (4 atoms, 13,312 k-points, 800 eV cutoff): 33 s on 16 vCPUs (AMD EPYC).", "r²SCAN single point with electric field gradients (4 atoms, 5,202 k-points, 800 eV cutoff): 50 s on 4 vCPUs (AMD EPYC).", "r²SCAN single point (4 atoms, 2,744 k-points): 17 s on 4 vCPUs (AMD EPYC).", "Together these used 13 vCPU-minutes."]}}